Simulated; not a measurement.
{"formula": "Fr2PuO2Cl4", "space_group": "C2/m", "property": "effective masses", "method": {"name": "r²SCAN+rVV10 without spin–orbit coupling or phonons, as the bare bands' conductivity masses, averaged over each edge's carriers at 300 K", "program": "The DFT code and BoltzTraP2 26.3.1"}, "notes": ["A carrier's mass is the harmonic mean over directions.", "The distance to the next band is the least at one k-point, among the states within 0.1 eV of the edge.", "A density-of-states mass is that of one band with both spins which would hold as many carriers.", "The moments are held in their order, which a real crystal may have lost at 300 K. Another order, even of nearly the same energy, can halve or double a heavy mass.", "Values are capped at 50 mₑ. A heavier mass is only rough, and the interpolation's noise can make it far too light.", "In reality an actinide's 5f bands are much changed by spin–orbit coupling and by correlation, which are left out, so the figures for any edge that is made of them are only a rough guide.", "Coordinates of k are in the reciprocal axes of the conventional cell.", "The remaining notes are on the crystal's structure and ground state.", "Nearly all the compounds of Fr from which the hull is built are copies of like elements' compounds, so a missing competing phase is likelier than usual.", "A partly filled 5f shell has several states in r²SCAN, and a calculation can end in one that is up to 0.1 eV per atom above the lowest, with another gap and another ranking of the magnetic orders.", "r²SCAN puts the filled 5f levels of plutonium too high and the empty ones too low, so the real gap may be much wider than r²SCAN's, as it was by 1.5 to 2 eV in our tests of three dioxides.", "r²SCAN+rVV10 can choose the wrong magnetic order, or give one to a crystal that really has none."], "caution": "Some of these results are doubtful; see the notes after them.", "structure": {"cell": {"a": 11.947, "b": 7.688, "c": 5.874, "beta": 100.25}, "sites": [["Fr", "4i", 0.3361, 0, 0.6795], ["Pu", "2a", 0, 0, 0], ["O", "4i", 0.1134, 0, 0.2328], ["Cl", "8j", 0.0998, 0.2501, 0.7946]], "relaxed_in": "r²SCAN+rVV10", "starting_structure": "a guess, made by putting other elements into another crystal's structure, with its cell estimated from like compounds, by learned potentials and a fit to DFT's volumes"}, "values": {"electron_mass_mₑ": 18, "electron_masses_by_direction_mₑ": {"along b": 7.3, "along c": 34, "normal to the bc plane": "over 50"}, "electron_density_of_states_mass_mₑ": 10, "effective_density_of_conduction_states_at_300_K_per_cm3": 8.2e+20, "conduction_bottom_at": "zone-boundary point k = (0.5, 0.5, 0)", "distance_to_the_next_conduction_band_of_its_spin_eV": 0.15, "distance_to_the_conduction_bottom_of_the_other_spin_eV": 0.32, "hole_mass_mₑ": 4.1, "hole_masses_by_direction_mₑ": {"along b": 2.3, "at 29° from the normal to the ab plane": 5.7, "at 5° from [10−1]": 9.4}, "hole_density_of_states_mass_mₑ": 2.8, "effective_density_of_valence_states_at_300_K_per_cm3": 1.1e+20, "valence_top_at": "zone-boundary point k = (0, 0, 0.5)", "distance_to_the_next_valence_band_of_its_spin_eV": 0.34, "distance_to_the_valence_top_of_the_other_spin_eV": 0.46}, "ground_state": {"method": "r²SCAN+rVV10", "program": "dft", "energy_above_hull_meV_per_atom": 0, "magnetic_order": "ferromagnetic", "kind_of_order_is_decided_in_this_method": false}, "notes_on_the_results": {"notes": ["Electrons, whose edge lies at the zone-boundary point k = (0.5, 0.5, 0): 7.28 mₑ along b, 33.8 along c and 2900 normal to the bc plane, with a harmonic mean of 17.9. Their density-of-states mass, that of one band with both spins which would hold as many carriers as all their valleys do, is 10.3 mₑ. At the edge's own wavevector, the next band of its spin lies 0.26 eV higher. Among the states within 0.1 eV of the edge, that vertical distance falls to about 0.15 eV. The other spin's edge lies about 0.32 eV higher.", "The gap of these bands, 1.32 eV, is well under HSE06's, 2.78, so their edges may be other states than the real ones, or have other shapes.", "The remaining notes are on the crystal's structure and ground state.", "The ground state's moments on plutonium are the spins alone, without the orbital moments that spin–orbit coupling brings. The real moments on plutonium, and their order, may be quite different, or they may vanish.", "The magnetic order is undecided, since the lowest states are too close to rank with confidence.", "The gap depends on the order: in r²SCAN+rVV10 and on the same k-points, another state, with opposed spins and no net moment, has a gap that is 0.06 eV wider."], "on_the_method": {"known_error": "We have no test on magnets or on bands as narrow as its electrons' and holes', whose masses depend strongly on the functional, and whose real carriers often hop as small polarons."}}, "run_times": {"this_property": ["r²SCAN+rVV10 single point with band energies, 4 runs (9 atoms, 196 k-points, spin-polarised): from 54 s (bands at 67 k-points) to 91 s (bands at 320 k-points) on 16 vCPUs (Intel Xeon), summing to 5.3 min.", "BoltzTraP2, band interpolation and Boltzmann transport (9 atoms, 8 bands, 289 irreducible k-points): 5 s on 4 vCPUs (Intel Xeon).", "Together these used 85 vCPU-minutes."]}}